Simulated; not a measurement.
{"formula": "Sr3NiC4", "space_group": "C2/m", "property": "plasma frequency and Fermi velocity", "method": {"name": "r²SCAN", "program": "The DFT code and BoltzTraP2 26.3.1", "known_error": "In our tests on 28 metals, its plasma frequencies missed the measured ones by 13% in the median and were mostly too high, most of all in the magnets Fe and FeSn, at 1.7 and 2.6 times the measured."}, "notes": ["BoltzTraP2 interpolated the bands from 432 irreducible k-points. The sums over the Fermi surface are at 300 K, without spin–orbit coupling. The plasma frequency is Drude's, unscreened. All electrons are taken to have one mean free path λ, which isn't calculated. Correlations that make electrons heavier are left out."], "structure": {"cell": {"a": 16.243, "b": 3.852, "c": 4.704, "beta": 100.73}, "sites": [["Sr", "2a", 0, 0, 0], ["Sr", "4i", 0.1727, 0, 0.7099], ["Ni", "2d", 0, 0.5, 0.5], ["C", "4i", 0.3438, 0, 0.789], ["C", "4i", 0.4082, 0, 0.6598]], "relaxed_in": "r²SCAN", "starting_structure": "a calculated one from the Alexandria database"}, "values": {"plasma_frequency_eV": 2.61, "rms_fermi_velocity_1e5_m_per_s": 3.62, "resistivity_times_mean_free_path_1e-16_ohm_m2": 28.4, "lowest_plasma_frequency_eV": 1.87, "highest_plasma_frequency_eV": 2.96, "resistivity_times_mean_free_path_along_best_axis_1e-16_ohm_m2": 20.8, "resistivity_times_mean_free_path_along_worst_axis_1e-16_ohm_m2": 47.2}, "ground_state": {"method": "r²SCAN", "program": "dft", "energy_above_hull_meV_per_atom": 25, "magnetic_order": "none"}, "notes_on_the_results": {"notes": ["The plasma frequency is 2.96 eV at 26° from c, 2.84 along b and 1.87 at 20° from [101], with a root mean square of 2.61. On their own k-mesh, these sums have 0.36 states per eV and atom at the Fermi level.", "The resistivity times λ is 20.8 × 10⁻¹⁶ Ω m² at 31° from c, 27.5 along b and 47.2 at 25° from [101], with a harmonic mean of 28.4."]}, "run_times": {"this_property": ["r²SCAN single point with band energies, 3 runs (8 atoms, 336 k-points): from 8 s (bands at 164 k-points) to 11 s (bands at 432 k-points) on 16 vCPUs (AMD EPYC), summing to 27 s.", "BoltzTraP2, band interpolation and Boltzmann transport, 2 runs (8 atoms, 2 bands): 3 s (164 irreducible k-points) and 4 s (432 irreducible k-points) on 4 vCPUs (AMD EPYC).", "Together these used 7.7 vCPU-minutes."]}}